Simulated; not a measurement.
{"formula": "La6IrS5", "space_group": "C2/m", "property": "plasma frequency and Fermi velocity", "method": {"name": "r²SCAN+rVV10", "program": "The DFT code and BoltzTraP2 26.3.1", "known_error": "In our tests on 28 metals, its plasma frequencies missed the measured ones by 13% in the median and were mostly too high, most of all in the magnets Fe and FeSn, at 1.7 and 2.6 times the measured."}, "notes": ["BoltzTraP2 interpolated the bands from 1550 irreducible k-points. The sums over the Fermi surface are at 300 K, without spin–orbit coupling. The plasma frequency is Drude's, unscreened. All electrons are taken to have one mean free path λ, which isn't calculated. Correlations that make electrons heavier are left out."], "values": {"plasma_frequency_eV": 1.97, "rms_fermi_velocity_1e5_m_per_s": 2.5, "resistivity_times_mean_free_path_1e-16_ohm_m2": 33.5, "lowest_plasma_frequency_eV": 1.86, "highest_plasma_frequency_eV": 2.16, "resistivity_times_mean_free_path_along_best_axis_1e-16_ohm_m2": 28.6, "resistivity_times_mean_free_path_along_worst_axis_1e-16_ohm_m2": 37.3}, "structure": {"cell": {"a": 7.247, "b": 12.508, "c": 7.22, "beta": 109.54}, "sites": [["La", "4i", 0.2457, 0, 0.7523], ["La", "8j", 0.2451, 0.1636, 0.2457], ["Ir", "2a", 0, 0, 0], ["S", "2d", 0, 0.5, 0.5], ["S", "4g", 0, 0.3336, 0], ["S", "4h", 0, 0.1705, 0.5]], "relaxed_in": "r²SCAN+rVV10", "starting_structure": "a calculated one from the Alexandria database"}, "ground_state": {"method": "r²SCAN+rVV10", "program": "dft", "energy_above_hull_meV_per_atom": 10, "magnetic_order": "none"}, "notes_on_the_results": {"notes": ["The plasma frequency is 2.16 eV at 19° from a, 1.88 at 19° from the normal to the ab plane and 1.86 along b, with a root mean square of 1.97. On their own k-mesh, these sums have 0.61 states per eV and atom at the Fermi level.", "The resistivity times λ is 28.6 × 10⁻¹⁶ Ω m² at 20° from a, 36.0 at 20° from the normal to the ab plane and 37.3 along b, with a harmonic mean of 33.5."]}, "run_times": {"this_property": ["r²SCAN+rVV10 single point with band energies, 7 runs (12 atoms, 160 k-points): from 17 s (bands at 205 k-points) to 86 s (bands at 1,550 k-points) on 16 vCPUs (AMD EPYC), summing to 4.1 min.", "BoltzTraP2, band interpolation and Boltzmann transport, 4 runs (12 atoms, 5 bands): from 3 s (88 irreducible k-points) to 9 s (1,550 irreducible k-points) on 4 vCPUs (AMD EPYC), summing to 18 s.", "Together these used 67 vCPU-minutes."]}}